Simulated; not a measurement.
{"formula": "TiAu4", "space_group": "Immm", "property": "optical response and colour of a metal", "method": {"name": "r²SCAN", "program": "dft", "known_error": "In our tests on 21 metals, its reflectance near 633 nm missed the measured one by 4 percentage points in the median, but by 19 to 28 in copper, TiN and AuAl₂, and in an earlier test by 38 in VN."}, "notes": ["The spectrum is that of independent particles, without local fields or spin–orbit coupling. The free electrons' damping isn't calculated, but taken as 0.1 eV. The transitions between bands are smeared by 0.1 eV, and their lifetimes, which would smooth peaks and dips, are left out.", "A reflectance is a flat surface's at normal incidence, and the colour is that of its mirror reflection in daylight. They and ε are means over polarisations. The film is free-standing and has that mean ε, and the sunlight is AM1.5G. The sphere is far smaller than the wavelength, and a value for a range is a mean over photon energy. The dip is the lowest clear local minimum from 390 to 750 nm, and its place is only rough.", "r²SCAN puts the filled d bands of Au too high, so any transitions from them begin too low, in a true metal by some tenths of an eV. These are the figures of the magnetic order that is given, and can change much with that order. The plasma energy and colour can be far off if the moments are false.", "The lowest plasmon is taken as the first energy at which ε₁ rises through zero with an ε₂ under 2, or under 5 if that zero is sharp. The strongest peak of energy loss can lie far higher. Over 8 eV ε₁ often grazes zero, so the plasmon can be many eV wide, and another zero could have counted. Its energy hasn't been tested against measurement.", "The remaining notes are on the crystal's structure and ground state.", "r²SCAN can give a metal moments that are too large, or that the real one lacks, and can choose the wrong order."], "caution": "The crystal's structure or ground state is in some doubt; see the notes after the results.", "structure": {"cell": {"a": 3.178, "b": 3.785, "c": 14.343}, "sites": [["Ti", "2a", 0, 0, 0], ["Au", "4i", 0, 0, 0.1973], ["Au", "4i", 0, 0, 0.4033]], "relaxed_in": "r²SCAN", "starting_structure": "a calculated one from the Alexandria database"}, "values": {"unscreened_plasma_energy_of_free_electrons_eV": 4.37, "least_unscreened_plasma_energy_over_polarisations_eV": 3.63, "polarisation_of_plasmon_and_onset": "along a", "lowest_plasmon_eV": 10.06, "interband_onset_eV": null, "reflectance_percent": {"450 nm": 50, "550 nm": 53, "633 nm": 53, "650 nm": 53}, "permittivity_at_633_nm": {"ε1": 6.0, "ε2": 24}, "dip_in_reflectance": {"wavelength_nm": 480, "reflectance_percent": 49}, "interband_ε2": {"0.5 eV": 37, "0.75 eV": 29, "1 eV": 29, "1.25 eV": 23, "1.5 eV": 23, "2 eV": 23, "3 eV": 23, "5 eV": 6.6}, "colour_CIELAB": {"L*": 78, "a*": 1, "b*": 2, "C*": 2}, "sunlight_absorbed_by_an_opaque_piece_percent": 44, "daylight_through_a_10_nm_film_percent": 20, "width_of_hyperbolic_range_eV": 0.0, "absorption_of_a_small_sphere_in_water_um2_per_um3": {"400 to 700 nm": 11, "700 to 1350 nm": 5.2}, "mean_interband_ε2_from_800_to_2500_nm": 27}, "ground_state": {"method": "r²SCAN", "program": "dft", "energy_above_hull_meV_per_atom": 30, "magnetic_order": "ferromagnetic", "kind_of_order_is_decided_in_this_method": false}, "notes_on_the_results": {"notes": ["The free electrons' plasma energy is 4.37 eV (4.9 along a, 4.5 along b and 3.6 along c). The plasmon is given for light polarised along a, where the crystal conducts best. That polarisation's ε₁ first rises through zero at 1.28 eV, but with an ε₂ of 20 that is too damped to count as a plasmon. The lowest zero that is sharp, or has little loss, is the plasmon at 10.06 eV.", "Up to 8 eV, the mean ε₂ of the transitions between bands has a local peak of 24 at 3.1 eV. For light polarised along a, the ε₂ of the transitions between bands is already over 1 at 0.3 eV, the lowest energy that is looked at, so no onset is given. A clear window, in which it stays under 1 just above the plasmon, is looked for only where the plasmon lies under 5 eV.", "At 633 nm, depending on the polarisation, it reflects 50% along a, 54% along b and 55% along c, a contrast of 5 points.", "The absorption of a small sphere of it in water has no strong, clear peak between 0.5 and 5 eV, but rises to 82 μm² per μm³ by 5 eV. The sphere's plasmon needs ε₁ near −3.5 and a small ε₂.", "From 0.75 eV to 1.28 eV, ε₁ is negative for one polarisation and positive for another, and that is the widest of several such stretches. But to count as hyperbolic it has to be larger in size than ε₂ in both, and no such range is 0.05 eV wide. Within that stretch it comes nearest at 1.04 eV, where ε is −11 + 27i along a, 6.6 + 24i along b and 1.8 + 36i along c.", "The remaining notes are on the crystal's structure and ground state.", "The crystal lies 30 meV per atom above another structure of this formula, one from the Materials Project in space group I4/m.", "The magnetic order is undecided, since the lowest states are too close to rank with confidence."]}, "run_times": {"this_property": ["r²SCAN single point with independent-particle optics (5 atoms, 1,600 k-points, 78 bands, k·p interpolation between the k-points, spin-polarised): 52 s on 16 vCPUs (AMD EPYC)."]}}